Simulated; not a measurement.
{"formula": "Ca4MgRu", "space_group": "C2/c", "property": "Bader charges", "method": {"name": "r²SCAN, with Bader's analysis of the density", "program": "our DFT code", "known_error": "In our tests on over 100 crystals, our DFT code's and VASP's mean charges of an element differed by 0.01 e in the median, and by about 0.3 e at most, in perchlorates, where our DFT code's match a calculation with all the electrons."}, "notes": ["Sites are numbered by element in the order of the structure's list, and are given only where an element's atoms differ by 0.05 e or more.", "A Bader charge is not an oxidation state: in a salt it's usually smaller, and in an alloy it also counts how the atoms share the space.", "Our own script averages the atoms' charges, and gives any maximum of the density on a bond between two like atoms of a non-metal or metalloid to those atoms.", "Electrons between the atoms, as in an electride, count as an atom's unless the density has a maximum there.", "The remaining notes are on the crystal's structure and ground state.", "r²SCAN can give a metal moments that are too large, or that the real one lacks, and can choose the wrong order."], "caution": "The crystal's structure or ground state is in some doubt; see the notes after the results.", "structure": {"cell": {"a": 9.413, "b": 13.952, "c": 6.042, "beta": 108.76}, "sites": [["Ca", "8f", 0.1064, 0.1666, 0.0566], ["Ca", "8f", 0.2231, 0.423, 0.3645], ["Mg", "4e", 0, 0.6228, 0.25], ["Ru", "4e", 0, 0.0007, 0.25]], "relaxed_in": "r²SCAN", "starting_structure": "a calculated one from the Alexandria database"}, "values": {"mean_charges_e": {"Ca": 1.1, "Mg": -2.03, "Ru": -2.39}, "charges_of_unlike_sites_e": {"Ca1": 1.04, "Ca2": 1.16}, "mean_basin_volumes_Å3": {"Ca": 20.2, "Mg": 64.5, "Ru": 42.6}}, "ground_state": {"method": "r²SCAN", "program": "our DFT code", "energy_above_hull_meV_per_atom": 79, "magnetic_order": "antiferromagnetic"}, "notes_on_the_results": {"notes": ["The remaining notes are on the crystal's structure and ground state.", "The ground state leaves out spin–orbit coupling, which is strong on Ru, and can change or remove the moments, and with them the order and any gap."]}, "run_times": {"this_property": ["Our DFT code, r²SCAN single point with Bader charges (24 atoms, 120 k-points, spin-polarised): 5.2 min on 16 vCPUs (Intel Xeon)."]}}